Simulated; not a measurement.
{"material": "amorphous W₆₃Zr₂₉N₈", "family": "amorphous metals", "design": {"base": "W", "second": "Zr", "second_percent": 29, "third": "N", "third_percent": 8, "fourth": null, "fourth_percent": 0}, "nominal_atomic_percent": {"N": 8.0, "W": 63.0, "Zr": 29.0}, "method": "One cell of this glass, which learned potentials quenched from the melt and DFT then relaxed. One cell's values scatter about the glass's. Where there is nitrogen, springs keep its atoms from pairing while a cell is hot, so a real melt might lose that nitrogen as gas. So fast a quench leaves more disorder than a real glass has, and the composition may really crystallise or unmix. VASP then calculated the cells in r²SCAN at one k-point, without spin. A cell counts as relaxed if no force is over 0.15 eV/Å. For the moduli, our DFT code relaxed the atoms of this cell further, to a tolerance of 0.01 eV/Å, in r²SCAN at one k-point, at VASP's volume and with spin treated as in VASP. No atom moved by more than 0.03 Å. Our DFT code then relaxed the atoms again under each of six strains, at ±1%. A cell gives no moduli if an atom then moves by over 0.15 Å. One k-point is coarse for a metal, so a finer mesh could move the moduli either way. The moduli are Voigt's averages, an upper bound. Neighbours are counted within the mean of their solid-angle shells (but within 0.4 Å of the sum of their covalent radii for a pair with N), and their means are over the atoms. The mean bond length averages each kind of bond's median. The formation energy is from the elements' crystals and molecules, whose runs had their own cutoff and k-meshes, with no correction.", "check_against_measurements": {"summary": "Against measurements on amorphous metals, this method's mean error, and its root-mean-square error in a change, were: density 3% high and 9% (31 cases); Young's modulus 9% low and 17% (58 cases, and 2 with no value). Over amorphous materials of all sorts, they were 1% high and 2% for 50 bond lengths, and 1% high and 13% for 53 coordination numbers. No formation energy or thermal conductivity was compared. Magnetisations were compared almost only for alloys rich in Fe, Co and Ni. The spins start parallel, so a dilute alloy can keep a moment here and really be no ferromagnet, as Co₄₅Y₅₅ did, with 0.12 T. Moduli for which DFT relaxed the atoms under strain, as here, weren't compared with measurements. In those that were, a learned potential proposed how the atoms shift, which relaxes them less fully, and so gives stiffer values. So this record's method is probably further below measured moduli, on average, than that comparison shows.", "properties": {"density": {"bar": "missed, with an error in a change of 9%, against a bar of 5.5% and 80% for predicting no change", "least_change_taken_as_resolved": "10%"}, "Young's modulus": {"bar": "unchecked", "least_change_taken_as_resolved": "22%"}}}, "atoms_in_the_cell": {"N": 8, "W": 63, "Zr": 29}, "density_g_per_cm3": 13.681, "youngs_modulus_gpa": 135.84, "mean_coordination": 11.94, "mean_bond_length_angstrom": 2.925, "formation_energy_ev_per_atom": 0.075, "bulk_modulus_gpa": 191.982, "shear_modulus_gpa": 49.144, "failures": [], "structure_from_the_learned_potential": {"cubic_cell_side_angstrom": 12.033, "positions_angstrom": {"N": [[5.182, 3.209, 3.526], [11.525, 9.804, 5.393], [7.6, 11.656, 4.806], [5.663, 4.551, 0.717], [8.672, 8.494, 4.637], [10.689, 0.238, 4.211], [6.214, 7.574, 2.902], [6.411, 3.51, 8.85]], "W": [[4.431, 3.594, 8.181], [8.916, 6.995, 8.852], [3.339, 10.376, 11.895], [9.9, 1.5, 10.427], [10.034, 6.31, 1.945], [4.835, 8.542, 1.815], [6.257, 1.321, 8.967], [1.245, 6.653, 6.079], [11.316, 3.815, 10.474], [7.618, 11.946, 2.765], [1.975, 0.051, 10.449], [2.493, 6.206, 2.503], [0.102, 5.024, 2.993], [5.313, 8.446, 6.729], [2.015, 3.383, 10.495], [1.48, 6.913, 9.087], [1.754, 9.436, 9.698], [7.791, 4.691, 1.173], [8.863, 5.115, 6.362], [6.716, 8.754, 8.859], [2.036, 11.431, 7.496], [1.814, 4.296, 7.866], [3.622, 6.202, 7.169], [2.493, 9.509, 2.579], [7.974, 7.938, 6.503], [0.323, 7.825, 2.253], [2.039, 2.209, 6.257], [3.55, 5.542, 9.978], [9.771, 4.318, 3.821], [0.053, 1.157, 11.815], [10.311, 8.571, 0.475], [7.815, 1.214, 11.987], [7.416, 11.21, 9.928], [1.98, 4.673, 4.749], [9.416, 6.09, 11.325], [8.291, 8.632, 10.839], [8.485, 2.41, 2.335], [1.505, 9.382, 5.116], [6.091, 6.002, 5.706], [11.089, 8.307, 10.035], [4.455, 0.949, 6.756], [5.67, 9.382, 11.438], [4.128, 10.432, 5.546], [11.684, 11.151, 9.212], [9.955, 2.953, 7.488], [2.71, 8.766, 7.306], [11.758, 3.777, 5.814], [3.27, 1.617, 0.187], [9.367, 0.442, 8.088], [7.586, 7.684, 1.249], [4.212, 8.002, 9.472], [7.079, 3.858, 4.15], [9.864, 10.971, 11.03], [3.572, 7.547, 4.669], [9.24, 9.869, 8.378], [10.388, 3.582, 0.839], [5.349, 0.293, 11.202], [1.005, 3.428, 1.015], [1.633, 0.273, 1.635], [3.515, 4.63, 0.5], [7.766, 10.439, 0.744], [3.341, 1.587, 9.043], [9.275, 9.085, 2.725]], "Zr": [[0.517, 10.131, 0.116], [5.846, 1.073, 4.435], [7.085, 2.905, 6.868], [5.391, 3.368, 10.808], [2.92, 7.566, 0.056], [9.435, 10.442, 5.222], [4.824, 11.457, 1.979], [6.078, 6.407, 11.403], [10.777, 7.364, 4.763], [4.42, 3.762, 5.476], [9.124, 1.495, 5.01], [7.925, 6.576, 3.825], [6.573, 9.462, 4.054], [10.092, 0.167, 1.643], [8.403, 3.848, 9.794], [2.507, 0.105, 4.403], [11.823, 10.538, 3.307], [3.042, 2.82, 2.93], [11.919, 1.967, 3.482], [0.299, 6.074, 11.888], [4.45, 10.767, 8.824], [5.735, 2.5, 1.593], [11.756, 8.876, 7.343], [6.873, 11.261, 6.844], [0.32, 1.874, 8.614], [11.777, 0.024, 6.175], [11.213, 5.591, 8.118], [6.322, 5.777, 8.37], [5.251, 5.579, 2.669]]}}, "structure_relaxed_by_dft": {"cubic_cell_side_angstrom": 12.029, "positions_angstrom": {"N": [[5.188, 3.229, 3.51], [11.529, 9.8, 5.404], [7.58, 11.647, 4.744], [5.666, 4.601, 0.732], [8.743, 8.498, 4.642], [10.662, 0.255, 4.164], [6.224, 7.609, 2.879], [6.419, 3.488, 8.863]], "W": [[4.437, 3.522, 8.139], [8.946, 6.994, 8.793], [3.37, 10.414, 11.852], [9.922, 1.449, 10.332], [10.067, 6.299, 1.904], [4.805, 8.568, 1.846], [6.226, 1.269, 8.991], [1.293, 6.676, 6.133], [11.206, 3.761, 10.535], [7.457, 0.005, 2.717], [1.857, 0.066, 10.468], [2.542, 6.267, 2.461], [0.164, 5.002, 2.936], [5.337, 8.473, 6.736], [1.816, 3.599, 10.438], [1.503, 6.896, 9.089], [1.768, 9.429, 9.693], [7.826, 4.798, 1.301], [8.866, 4.991, 6.211], [6.766, 8.75, 8.871], [2.008, 11.434, 7.553], [1.88, 4.25, 7.806], [3.65, 6.212, 7.192], [2.503, 9.526, 2.583], [7.987, 7.965, 6.51], [0.387, 7.798, 2.256], [2.012, 2.214, 6.212], [3.578, 5.533, 9.951], [9.772, 4.261, 3.736], [11.951, 1.064, 11.904], [10.347, 8.552, 0.498], [7.87, 1.074, 11.949], [7.426, 11.184, 9.962], [2.01, 4.748, 4.707], [9.435, 6.129, 11.257], [8.342, 8.631, 10.848], [8.462, 2.379, 2.158], [1.515, 9.376, 5.112], [6.081, 6.054, 5.697], [11.159, 8.22, 10.079], [4.341, 0.932, 6.795], [5.686, 9.347, 11.418], [4.115, 10.442, 5.594], [11.702, 11.109, 9.235], [9.944, 2.95, 7.442], [2.73, 8.772, 7.325], [11.759, 3.748, 5.762], [3.259, 1.698, 0.143], [9.305, 0.496, 8.033], [7.6, 7.664, 1.271], [4.252, 7.988, 9.458], [7.1, 3.846, 4.149], [9.913, 10.939, 11.094], [3.585, 7.526, 4.698], [9.292, 9.886, 8.42], [10.439, 3.658, 0.958], [5.302, 0.304, 11.246], [1.082, 3.362, 0.917], [1.664, 0.333, 1.633], [3.495, 4.707, 0.5], [7.72, 10.39, 0.804], [3.28, 1.628, 9.144], [9.361, 9.019, 2.748]], "Zr": [[0.563, 10.1, 0.149], [5.734, 1.095, 4.442], [7.041, 2.865, 6.852], [5.349, 3.392, 10.792], [2.873, 7.636, 0.024], [9.465, 10.445, 5.257], [4.649, 11.528, 2.094], [6.112, 6.372, 11.382], [10.751, 7.158, 4.821], [4.405, 3.798, 5.455], [9.057, 1.472, 4.968], [7.932, 6.585, 3.857], [6.597, 9.508, 4.024], [10.052, 0.059, 1.827], [8.393, 3.825, 9.754], [2.436, 0.108, 4.424], [11.865, 10.543, 3.311], [3.039, 2.804, 2.945], [11.919, 1.96, 3.439], [0.366, 6.067, 11.848], [4.49, 10.781, 8.822], [5.724, 2.539, 1.556], [11.723, 8.854, 7.334], [6.885, 11.267, 6.826], [0.297, 1.881, 8.602], [11.737, 0.1, 6.18], [11.264, 5.516, 8.133], [6.339, 5.758, 8.348], [5.247, 5.573, 2.712]]}}, "run_times": ["tight r²SCAN relaxation in our DFT code, 6 runs (100 atoms): 53 to 212 s each on 16 vCPUs (AMD EPYC, Intel Xeon).", "r²SCAN relaxations in our DFT code at a strain of each sign, 24 runs (100 atoms): 76 to 304 s each on 16 vCPUs (AMD EPYC, Intel Xeon)."]}